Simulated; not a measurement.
{"formula": "Yb2Ni3B6", "space_group": "Cmmm", "property": "electric field gradients and quadrupole couplings", "method": {"name": "r²SCAN", "program": "our DFT code", "known_error": "In our tests on 74 crystals, none a known magnet or with a U, 83 quadrupole couplings lay typically 10% from the measured ones, but small ones can be far off, and in four salts with nearly degenerate d orbitals Fe's Mössbauer splittings were mostly 1.6 to 3 times too large."}, "notes": ["The gradients are for atoms at rest. Vzz is the tensor's principal value of largest size. A coupling is the size of eQVzz/h, for the isotope's tabulated quadrupole moment Q (Stone, IAEA, INDC(NDS)-0833, 2021). A site's number counts its element's sites in the structure's order.", "Spin–orbit coupling is left out, which can move the gradients at and beside Yb. In our tests it moved some heavy elements' by next to nothing, and Bi's in Bi₂Se₃ by over half.", "The gradients are those of the magnetic state, whose order, uneven filling of the orbitals or slight distortion can give a site a gradient or an asymmetry that the structure's symmetry forbids. Where it makes a site's atoms differ, the largest is given. An NQR line leaves out the hyperfine field of that order, which would split it.", "The remaining notes are on the crystal's structure and ground state.", "r²SCAN binds trivalent Yb too weakly, by about 0.6 eV for each Yb atom beyond its usual error, and divalent YbCl₂ by 0.4, in our tests against measurement. It also puts Yb's filled 4f levels too high, which narrows the gap of a compound of divalent Yb or closes it."], "caution": "Some of these results are doubtful; see the notes after them.", "values": {"sites": {"Yb": {"Vzz_1e21_V_per_m2": null}, "Ni1": {"Vzz_1e21_V_per_m2": 0.12, "asymmetry": 0.43, "isotope": "61Ni", "quadrupole_coupling_size_MHz": 0.488, "highest_NQR_line_MHz": 0.251}, "Ni2": {"Vzz_1e21_V_per_m2": 2.13, "asymmetry": 0.1, "isotope": "61Ni", "quadrupole_coupling_size_MHz": 8.33, "highest_NQR_line_MHz": 4.17}, "B1": {"Vzz_1e21_V_per_m2": 0.8, "asymmetry": 0.43, "Vzz_axis": "along c", "isotope": "11B", "quadrupole_coupling_size_MHz": 0.783, "highest_NQR_line_MHz": 0.403}, "B2": {"Vzz_1e21_V_per_m2": -0.93, "asymmetry": 0.12, "Vzz_axis": "at 20° to its shortest bond (to B)", "isotope": "11B", "quadrupole_coupling_size_MHz": 0.909, "highest_NQR_line_MHz": 0.456}}}, "structure": {"cell": {"a": 7.638, "b": 8.638, "c": 3.411}, "sites": [["Yb", "4i", 0, 0.2233, 0], ["Ni", "2c", 0.5, 0, 0.5], ["Ni", "4g", 0.2763, 0, 0], ["B", "4h", 0.1136, 0, 0.5], ["B", "8q", 0.2352, 0.35, 0.5]], "relaxed_in": "r²SCAN", "starting_structure": "a measured one from the Crystallography Open Database"}, "ground_state": {"method": "r²SCAN", "program": "our DFT code", "energy_above_hull_meV_per_atom": 15, "magnetic_order": "antiferromagnetic", "kind_of_order_is_decided_in_this_method": false}, "notes_on_the_results": {"notes": ["In 10²¹ V/m², Vzz comes out as −6.77 (asymmetry 0.79) at Yb. That isn't given as a value, since the f shell may be partly filled, and this calculation can't be relied on for which of its orbitals are filled.", "By Löwdin's projections, B1's p orbital along the axis of Vzz holds 0.87 electrons, and the two across it 0.88 each on average; B2's p orbital along the axis of Vzz holds 0.88 electrons, and the two across it 0.87 each on average. These counts move charge from anions to cations, so they compare only between sites with like neighbours, and to about 0.03 electron. In our tests an imbalance of under 0.2 electron followed the gradient poorly.", "The gradient at Ni1 and Ni2 is less sure than the known error says. In our repeats of gradients over 0.3 × 10²¹ V/m² that passed our other checks, our DFT code's and VASP's sizes differed by over a quarter at 17 of 48 sites of Ni and 12 of 44 of Ir, against 4% of all others.", "At Ni1 and Ni2, a coarser mesh of k-points may change the gradient by up to a quarter, or by 0.04 × 10²¹ V/m² where it is small.", "The remaining notes are on the crystal's structure and ground state.", "The magnetic order is undecided, since the lowest states are too close to rank with confidence. DFT often gives a metal weak moments that the real one lacks, so this one's may not be real.", "Spin–orbit coupling takes the ground state's density of states at the Fermi level from 0.89 to 1.31 per eV per atom. So large a change may come from a sharp peak, and is then unreliable.", "Spin–orbit coupling takes the ground state's largest spin moment from 0.44 to 0.25 μB."]}, "run_times": {"this_property": ["Our DFT code, r²SCAN single point with electric field gradients, 2 runs (22 atoms, spin-polarised): 58 s (392 k-points) and 93 s (810 k-points) on 16 vCPUs (AMD EPYC).", "Our DFT code, r²SCAN single point (22 atoms, 392 k-points, spin-polarised): 85 s on 16 vCPUs (AMD EPYC).", "Together these used 63 vCPU-minutes."]}}